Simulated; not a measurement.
{"guest": "Br", "face": "NiAl(100)", "about": "Br in place of Al, from the face inwards. That bears on whether it gathers at the face of a growing film of NiAl, or is buried in it. The face was cut from the crystal with a = 2.88 Å, with Al outermost.", "method": "Plane-wave PAW DFT in VASP 6.6.1, with its usual datasets at 450 eV. rev-vdW-DF2 made the structures, from the proposals of the learned potential PET-MAD. RPBE, BEEF-vdW and r²SCAN+rVV10 are single points on those, with all lengths scaled to each one's own lattice. The face is an ideal one, in a small cell with no other defect, and energies are electronic unless they say otherwise. The slab is Al40Ni32, 11.5 Å thick with its lowest 24 atoms held, in a cell of 0.66 nm² by 25 Å. Its k-mesh is 3×3 for structures and 4×4 shifted for energies, which are extrapolated from a Gaussian smearing of 0.2 eV, and have a dipole correction. The slab's runs have no spin, and each state was tested for a magnet from one start in rev-vdW-DF2. Against rev-vdW-DF2's, lengths are +1.3% in RPBE, +0.7% in BEEF-vdW, -0.7% in r²SCAN+rVV10. The guest is counted from HBr less ½ H2, in the gas, and the atom that it replaces from solid Al, which needn't be in equilibrium with this compound.", "search": "One Al atom was replaced in each of 3 of its planes. At each site, PET-MAD relaxed 32 starts up to 1.5 Å off the site, and DFT the lowest one or two that stayed within 2.4 Å of it and left the other atoms on theirs. Any structure in which whole planes of the film had slid was set aside, even if lower, since these values are for the unfaulted film. The guest may be lower between the atoms, on top of the face, or where a neighbour has filled the site, none of which is sought here, and nor is any barrier.", "known_errors": ["Our check against measurements, mostly quoted ones, had only lone atoms in pure metals, with no halogen and only two on a lattice site. It added the interstitials' zero-point energies. For the deepest H's energy against the enthalpy of solution in the bulk, in 14 cases (H), rev-vdW-DF2 was off by a mean 0.11 eV (24% of their mean size), and by 21% in the changes between them, which met our mark. The first figure is 42% in RPBE, 52% in BEEF-vdW and 23% in r²SCAN+rVV10. For the face's state against the deepest, beside the enthalpy of segregation, in 15 cases (C, S, Si and H), rev-vdW-DF2 was off by a mean 0.29 eV (23% of their mean size), and by 56% in the changes between them, which missed our mark. The first figure is 25% in RPBE, 25% in BEEF-vdW and 30% in r²SCAN+rVV10. Those on a lattice site were off by 0.70 eV (50%) and 0.75 eV (79%), against measurements that we had marked beforehand as weak.", "In random samples, the differences between a case's states and tops moved by a mean 0.01 eV (1% of their mean size) and at most 0.10 eV, in 174 cases, with two more k-points each way in rev-vdW-DF2. Lone atoms' formation energies then moved by a mean 0.01 eV (1% of their mean size) and at most 0.14 eV, in 171 cases. The Bader charges' grid wasn't tested.", "Our DFT code, a second code with its own datasets, differed on the energies between states and tops by a mean 0.02 eV (1% of their mean size) and at most 0.14 eV, in 122 cases, and in r²SCAN+rVV10 by a mean 0.02 eV (1% of their mean size) and at most 0.15 eV, in 122 cases. It didn't repeat the formation energies.", "On lattice sites, a larger slab moved those differences in rev-vdW-DF2 by a mean 0.11 eV (13% of their mean size) and at most 0.53 eV, in 18 cases, and the formation energies by a mean 0.09 eV (5% of their mean size) and at most 0.59 eV, in 20 cases.", "Between the atoms, a larger slab moved those differences in rev-vdW-DF2 by a mean 0.08 eV (4% of their mean size) and at most 0.37 eV, in 9 cases, and the formation energies by a mean 0.05 eV (4% of their mean size) and at most 0.20 eV, in 9 cases.", "With three times the starts, on the same potential, 1 of 119 states and 1 of 15 tops were new or over 0.05 eV lower."], "sites": [{"site_under_the_outermost_atoms_Å": 0.0, "outcome": "No minimum was found with the guest on that site. DFT's starts ended 2 with the guest over 2.4 Å from the site."}, {"site_under_the_outermost_atoms_Å": 2.9, "the_guest_lies": "in the site", "formation_energy_eV": {"rev-vdW-DF2": 3.96, "RPBE": 4.55, "BEEF-vdW": 4.32, "r²SCAN+rVV10": 4.75, "range": "0.79 eV, 18% of their mean size", "signs": "agree"}, "energy_over_that_at_5.7_Å_eV": {"rev-vdW-DF2": -0.34, "RPBE": -0.37, "BEEF-vdW": -0.34, "r²SCAN+rVV10": -0.35, "range": "0.03 eV, 9% of their mean size", "signs": "agree"}, "in_rev-vdW-DF2": {"move_off_the_site_Å": 0.18, "height_over_the_clean_face's_outermost_atoms_Å": -3.03, "nearest_neighbours_Å": {"Ni": [2.49, 2.49, 2.49, 2.49, 2.9, 2.9, 2.9, 2.9], "Al": [2.78, 2.92, 2.94, 2.94, 2.94, 2.94]}, "bader_charge_e": -0.54, "largest_move_of_a_film_atom_Å": 0.28, "it_and_its_neighbours_Å": "Br 0.00 0.00 -3.03; Ni 0.00 -2.13 -4.33; Ni 2.13 0.00 -4.33; Ni -2.13 0.00 -4.33; Ni 0.00 2.13 -4.33; Al 0.00 0.00 -5.81; Ni 0.00 2.20 -1.14; Ni 0.00 -2.20 -1.14; Ni 2.20 0.00 -1.14; Ni -2.20 0.00 -1.13; Al 0.00 0.00 -0.11; Al 2.07 -2.07 -2.77; Al 2.07 2.07 -2.77; Al -2.07 2.07 -2.77; Al -2.07 -2.07 -2.77"}}, {"site_under_the_outermost_atoms_Å": 5.7, "the_guest_lies": "in the site", "formation_energy_eV": {"rev-vdW-DF2": 4.29, "RPBE": 4.91, "BEEF-vdW": 4.66, "r²SCAN+rVV10": 5.1, "range": "0.81 eV, 17% of their mean size", "signs": "agree"}, "in_rev-vdW-DF2": {"move_off_the_site_Å": 0.08, "height_over_the_clean_face's_outermost_atoms_Å": -5.65, "nearest_neighbours_Å": {"Ni": [2.61, 2.61, 2.61, 2.61, 2.62, 2.62, 2.62, 2.62], "Al": [2.92, 2.93, 2.93, 2.93, 2.96, 2.96]}, "bader_charge_e": -0.47, "largest_move_of_a_film_atom_Å": 0.2, "it_and_its_neighbours_Å": "Br 0.00 0.00 -5.65; Ni 0.00 -2.12 -4.13; Ni 2.12 0.00 -4.13; Ni 0.00 2.12 -4.13; Ni -2.12 0.00 -4.13; Ni 2.12 0.00 -7.18; Ni 0.00 2.12 -7.18; Ni 0.00 -2.12 -7.18; Ni -2.12 0.00 -7.18; Al 2.07 2.07 -5.66; Al 2.07 -2.07 -5.66; Al -2.07 2.07 -5.66; Al -2.07 -2.07 -5.66; Al 0.00 0.00 -8.60; Al 0.00 0.00 -2.68"}}], "doubts": ["Some of these results are doubtful; see the notes after them."], "notes_on_the_results": {"doubts": ["The clean slab may be a magnet, as its test with spin gave no usable energy.", "The state at 2.9 Å may be a magnet, as its test with spin gave no usable energy."]}, "run_times": ["rev-vdW-DF2 single points on a crystal at several volumes in VASP, 2 runs (1 to 2 atoms): 364 to 381 s each on 16 vCPUs (AMD EPYC).", "RPBE single points on a crystal at several volumes in VASP, 2 runs (1 to 2 atoms): 19 to 28 s each on 16 vCPUs (AMD EPYC).", "BEEF-vdW single points on a crystal at several volumes in VASP, 2 runs (1 to 2 atoms): 347 to 385 s each on 16 vCPUs (AMD EPYC).", "r²SCAN+rVV10 single points on a crystal at several volumes in VASP, 2 runs (1 to 2 atoms): 86 to 100 s each on 16 vCPUs (AMD EPYC).", "a search with the learned potential PET-MAD, 4 runs (72 atoms): 44 to 87 s each on 16 vCPUs (AMD EPYC, Intel Xeon).", "rev-vdW-DF2 relaxation of a slab in VASP, with the learned potential PET-MAD choosing the steps, 6 runs (72 atoms): 341 to 1,550 s each on 16 vCPUs (AMD EPYC, Intel Xeon).", "rev-vdW-DF2 single point on a slab in VASP, with Bader's charges by critic2, 3 runs (72 atoms): 388 to 544 s each on 16 vCPUs (AMD EPYC, Intel Xeon).", "RPBE, BEEF-vdW and r²SCAN+rVV10 single points on a slab in VASP, 3 runs (72 atoms): 1,719 to 3,048 s each on 16 vCPUs (AMD EPYC, Intel Xeon).", "rev-vdW-DF2 test for spin in VASP, 3 runs (72 atoms): 5,121 to 9,716 s each on 16 vCPUs (AMD EPYC).", "rev-vdW-DF2 relaxation of a molecule, and its single points in four functionals, in VASP, 2 runs (2 atoms): 132 to 145 s each on 16 vCPUs (AMD EPYC)."]}